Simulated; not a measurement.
{"formula": "Ho7Co6Sn23", "space_group": "P-3m1", "property": "Bader charges", "method": {"name": "r²SCAN, with Bader's analysis of the density", "program": "our DFT code", "known_error": "In our tests on ten compounds of lanthanides with 4f in the core, our DFT code's charge on the lanthanide was 0.03 to 0.08 e higher than VASP's, and no other element's differed by more."}, "notes": ["Sites are numbered by element in the order of the structure's list, and are given only where an element's atoms differ by 0.05 e or more.", "A Bader charge is not an oxidation state: in a salt it's usually smaller, and in an alloy it also counts how the atoms share the space.", "Our own script averages the atoms' charges, and gives any maximum of the density on a bond between two like atoms of a non-metal or metalloid to those atoms.", "Electrons between the atoms, as in an electride, count as an atom's unless the density has a maximum there.", "The values leave out spin–orbit coupling.", "The remaining notes are on the crystal's structure and ground state.", "Ho is calculated as trivalent, with its 4f electrons held in the core, so their moment and levels are left out. Its PAW file is pslibrary's, regenerated with an added f projector that was set by agreement with VASP.", "r²SCAN puts the magnetic metals Cr, Fe and Co too low in energy beside many of their compounds, so one that has been made can seem unstable, most of all where that element is among its competing phases. r²SCAN puts grey tin, the reference for Sn, about 0.1 eV per atom too far below white tin, the metal (against the real difference in Mehl et al., arXiv:2010.07168). So a metal's formation energy can be about 0.1 eV too high for each Sn atom, as our fit to measured intermetallics also finds, with a wide scatter. That changes its energy above the hull only where elemental Sn is a competing phase.", "The ground state's values with spin–orbit coupling are our DFT code's without it, plus the changes that VASP finds in r²SCAN, since our DFT code can't add it with our PAW files that hold 4f electrons in the core."], "structure": {"cell": {"a": 9.644, "c": 9.82}, "sites": [["Ho", "1a", 0, 0, 0], ["Ho", "6i", 0.4786, 0.5214, 0.3067], ["Co", "6i", 0.1675, 0.8325, 0.8029], ["Sn", "1b", 0, 0, 0.5], ["Sn", "2d", "1/3", "2/3", 0.1157], ["Sn", "2d", "1/3", "2/3", 0.8207], ["Sn", "6g", 0.3469, 0, 0], ["Sn", "6i", 0.1171, 0.8829, 0.2757], ["Sn", "6i", 0.2193, 0.7807, 0.5486]], "relaxed_in": "r²SCAN", "starting_structure": "a measured one from the Crystallography Open Database"}, "values": {"mean_charges_e": {"Ho": 1.47, "Co": -0.62, "Sn": -0.29}, "charges_of_unlike_sites_e": {"Ho1": 1.58, "Ho2": 1.45, "Sn1": -0.34, "Sn2": -0.8, "Sn3": -0.06, "Sn4": -0.06, "Sn5": -0.17, "Sn6": -0.52}, "mean_basin_volumes_Å3": {"Ho": 17.1, "Co": 15.7, "Sn": 25.1}}, "ground_state": {"method": "r²SCAN", "program": "our DFT code", "energy_above_hull_meV_per_atom": 8, "magnetic_order_without_4f_moments": "none"}, "run_times": {"this_property": ["Our DFT code, r²SCAN single point with Bader charges (36 atoms, 5×5×5 k-mesh): 78 s on 16 vCPUs (Intel Xeon)."]}}